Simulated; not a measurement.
{"formula": "Ca3YAs3", "space_group": "P2_13", "property": "electric field gradients and quadrupole couplings", "method": {"name": "r²SCAN", "program": "dft", "known_error": "In our tests on 74 crystals, 83 quadrupole couplings of various elements lay typically 10% from the measured ones, and within 25% four times in five, though small ones can be far off."}, "notes": ["The gradients are for atoms at rest. Vzz is the tensor's principal value of largest size. A coupling is the size of eQVzz/h, for the isotope's tabulated quadrupole moment Q (Stone, IAEA, INDC(NDS)-0833, 2021). A site's number counts its element's sites in the structure's order.", "The remaining notes are on the crystal's structure and ground state.", "The gap in r²SCAN is typically 20 to 30% too narrow, by our tests."], "values": {"sites": {"Ca1": {"Vzz_1e21_V_per_m2": -0.72, "asymmetry": 0.0, "isotope": "43Ca", "quadrupole_coupling_size_MHz": 0.706, "highest_NQR_line_MHz": 0.151}, "Ca2": {"Vzz_1e21_V_per_m2": -0.74, "asymmetry": 0.0, "isotope": "43Ca", "quadrupole_coupling_size_MHz": 0.728, "highest_NQR_line_MHz": 0.156}, "Ca3": {"Vzz_1e21_V_per_m2": -0.56, "asymmetry": 0.0, "isotope": "43Ca", "quadrupole_coupling_size_MHz": 0.556, "highest_NQR_line_MHz": 0.119}, "Y": {"Vzz_1e21_V_per_m2": -0.86, "asymmetry": 0.0}, "As": {"Vzz_1e21_V_per_m2": 5.95, "asymmetry": 0.24, "Vzz_axis": "along ⟨100⟩", "isotope": "75As", "quadrupole_coupling_size_MHz": 44.8, "highest_NQR_line_MHz": 22.6}}}, "structure": {"cell": {"a": 8.872}, "sites": [["Ca", "4a", 0.0667, 0.0667, 0.0667], ["Ca", "4a", 0.5707, 0.5707, 0.5707], ["Ca", "4a", 0.8141, 0.8141, 0.8141], ["Y", "4a", 0.3152, 0.3152, 0.3152], ["As", "12b", 0.0058, 0.2495, 0.38]], "relaxed_in": "r²SCAN", "starting_structure": "a guess, made by putting other elements into another crystal's structure, and relaxing or resizing it with learned potentials"}, "ground_state": {"method": "r²SCAN", "program": "dft", "energy_above_hull_meV_per_atom": 4, "magnetic_order": "none"}, "notes_on_the_results": {"notes": ["By Löwdin's projections, As's p orbital along the axis of Vzz holds 1.38 electrons, and the two across it 1.42 each on average. These counts move charge from anions to cations, so they compare only between sites with like neighbours, and to about 0.03 electron. In our tests an imbalance of under 0.2 electron followed the gradient poorly."]}, "run_times": {"this_property": ["r²SCAN single point with electric field gradients (28 atoms, 54 k-points): 48 s on 4 vCPUs (AMD EPYC).", "r²SCAN single point (28 atoms, 54 k-points): 64 s on 4 vCPUs (AMD EPYC).", "Together these used 7.5 vCPU-minutes."]}}